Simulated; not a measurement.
{"formula": "Ca2ZnBiSb", "space_group": "Pmmn", "property": "electric field gradients and quadrupole couplings", "method": {"name": "r²SCAN+rVV10", "program": "dft", "known_error": "In our tests on 74 crystals, 83 quadrupole couplings of various elements lay typically 10% from the measured ones, and within 25% four times in five, though small ones can be far off."}, "notes": ["The gradients are for atoms at rest. Vzz is the tensor's principal value of largest size. A coupling is the size of eQVzz/h, for the isotope's tabulated quadrupole moment Q (Stone, IAEA, INDC(NDS)-0833, 2021, and for Bi arXiv:2503.19488). The gradients are calculated with harder PAW data than usual, which can change the gradients at elements other than Bi by about a tenth.", "Spin–orbit coupling is left out, which can move the gradients at and beside Bi and Sb. In our tests it moved some heavy elements' by next to nothing, and Bi's in Bi₂Se₃ by over half.", "The remaining notes are on the crystal's structure and ground state.", "Without spin–orbit coupling, the gap in r²SCAN+rVV10 of a compound of Pb, Bi or Po can be far wider than the real one, as it is in PbTe and Bi₂Te₃."], "caution": "Some of these results are doubtful; see the notes after them.", "values": {"sites": {"Ca": {"Vzz_1e21_V_per_m2": 0.59, "asymmetry": 0.18, "isotope": "43Ca", "quadrupole_coupling_size_MHz": 0.578, "highest_NQR_line_MHz": 0.123}, "Zn": {"Vzz_1e21_V_per_m2": 10.7, "asymmetry": 0.15, "isotope": "67Zn", "quadrupole_coupling_size_MHz": 31.6, "highest_NQR_line_MHz": 9.44}, "Bi": {"Vzz_1e21_V_per_m2": 22.4, "asymmetry": 0.96, "Vzz_axis": "along a", "isotope": "209Bi", "quadrupole_coupling_size_MHz": 229, "highest_NQR_line_MHz": 35.2}, "Sb": {"Vzz_1e21_V_per_m2": 18.9, "asymmetry": 0.36, "isotope": "121Sb", "quadrupole_coupling_size_MHz": 248, "highest_NQR_line_MHz": 72.5}}}, "structure": {"origin_choice": 2, "cell": {"a": 4.529, "b": 8.059, "c": 7.843}, "sites": [["Ca", "4e", 0.25, 0.5088, 0.2242], ["Zn", "2a", 0.25, 0.25, 0.5887], ["Bi", "2b", 0.25, 0.75, 0.6039], ["Sb", "2a", 0.25, 0.25, 0.9191]], "relaxed_in": "r²SCAN+rVV10", "starting_structure": "a calculated one from the Alexandria database"}, "ground_state": {"method": "r²SCAN+rVV10", "program": "dft", "energy_above_hull_meV_per_atom": 10, "magnetic_order": "none"}, "notes_on_the_results": {"notes": ["By Löwdin's projections, Bi's p orbital along the axis of Vzz holds 1.37 electrons, and the two across it 1.45 each on average. These counts move charge from anions to cations, so they compare only between sites with like neighbours, and to about 0.03 electron. In our tests an imbalance of under 0.2 electron followed the gradient poorly.", "Where the asymmetry is near 1, Vzz's sign and axis say little."]}, "run_times": {"this_property": ["r²SCAN+rVV10 single point with electric field gradients (10 atoms, 128 k-points, 800 eV cutoff): 61 s on 4 vCPUs (AMD EPYC).", "r²SCAN+rVV10 single point (10 atoms, 128 k-points): 27 s on 4 vCPUs (AMD EPYC).", "Together these used 5.9 vCPU-minutes."]}}